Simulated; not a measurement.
{"formula": "In3PO4", "space_group": "P6_3", "property": "point defect", "of": {"defect": "Li on In's site"}, "method": {"name": "HSE06 supercell at one k-point, with the atoms held where r²SCAN left them after a search in PBEsol, and corrected for its size", "program": "VASP 6.6.1, with our DFT code for the band gap and the permittivities, and pydefect 0.10.1 for the correction"}, "notes": ["Charges from +2 to −2 were calculated, in a supercell of 48 atoms whose images lie 9.6 Å apart. There, at one mean-value k-point, away from Γ, VASP relaxed 16 defect structures with PBEsol, and then, with r²SCAN, the best at each charge that the defect held. A relaxation stops, often at its first step in the second functional, once it is predicted to gain under 4 meV more in the first or 8 meV in the second, and that gain is counted. One that runs out of steps may have up to 50 meV left. The size correction (after Kumagai and Oba) uses a static permittivity of 19.4 to 19.8 by axis.", "An electron that might trap itself beside it wasn't sought. Only the nearest neighbours are listed, so longer bonds may be left out.", "The remaining notes are on the crystal's structure and ground state.", "The gap of an oxide of Zn, Cd, In or tetravalent Sn in r²SCAN is often half the real one."], "values": {"host_band_gap_eV": 1.18, "stable_charges": [0], "transition_levels": []}, "structure": {"cell": {"a": 8.324, "c": 4.835}, "sites": [["In", "6c", 0.0871, 0.351, 0], ["P", "2b", "1/3", "2/3", 0.5107], ["O", "2b", "1/3", "2/3", 0.1896], ["O", "6c", 0.1319, 0.5513, 0.6177]], "relaxed_in": "r²SCAN", "starting_structure": "a calculated one, made by putting other elements into a structure from the Materials Project or the Crystallography Open Database and relaxing it with the learned potential PET-OMat"}, "ground_state": {"method": "r²SCAN", "program": "our DFT code", "energy_above_hull_meV_per_atom": 51, "magnetic_order": "none"}, "notes_on_the_results": {"notes": ["VASP then ran HSE06 on two of the defect's structures and on the perfect cell, with the atoms held. Those are the states that were stable in r²SCAN or might become so, and the hybrid hasn't tested any other charge. The valence-band top is the perfect cell's highest level, moved by r²SCAN's step from its k-point to the true top, and the gap of 1.2 eV is HSE06's by our DFT code.", "The defect is neutral at every Fermi level, with no level found in the gap. No positive state was found to be stable in the gap. No negative state was found to be stable in the gap (though the crossing (0/−2) lies only 0.03 eV inside the conduction band).", "Counting from the valence-band top, the study from r²SCAN's energies, in the same gap, has no level in the gap.", "At a charge of 0, it has 3 O at 1.87 to 1.95 Å, where In had 3 O at 2.39 to 2.56 Å, and lies 1.1 Å off the site."], "on_the_method": {"known_error": "This sort of defect wasn't checked systematically, but donors' levels deeper than 0.1 eV were 0.3 eV from measured ones on average, and anion vacancies' 0.5 eV."}}, "run_times": {"this_property": ["Our DFT code, r²SCAN single point (16 atoms, 45 k-points): 10 s on 4 vCPUs (Intel Xeon).", "Our DFT code, HSE06 single point with band energies (16 atoms, 96 k-points, bands at 4 k-points): 3.0 min on 16 vCPUs (AMD EPYC).", "Our DFT code, r²SCAN single point with band energies (16 atoms, 96 k-points, bands at 4 k-points): 21 s on 4 vCPUs (AMD EPYC).", "Our DFT code, r²SCAN DFPT Γ-point phonons, permittivity and Born charges with their ground state (16 atoms, 96 k-points, further k-points of its own for the field's response): 85 s on 16 vCPUs (AMD EPYC).", "pydefect, finite-size charge corrections, 15 runs: 2 to 4 s each on 4 vCPUs, summing to 39 s.", "Its runs, timed or not, include those on the perfect crystal, and the semilocal search for the defect's structures."]}}